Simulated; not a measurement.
{"title": "Zn dissolved in TiAl₃", "series": ["Guests in TiAl₃, on the Al site", "Guests in TiAl₃, on the Ti site", "Zn in intermetallic compounds, on a host atom's site"], "method": "Plane-wave PAW DFT in our DFT code, in a neutral periodic cell of the ideal crystal, of fixed size, at 0 K, with no zero-point energy or spin–orbit coupling. The learned potential PET-MAD-S 1.6 proposed starting structures, and gives none of the values. r²SCAN relaxed them with quicker settings: a 2×2×2 k-mesh, a smearing of 0.2 eV, coarser grids, larger cores for a host's late metals, and plane waves that fade out around 390 eV. r²SCAN's energies are single points at those structures, on a 6×6×5 mesh (interpolated from a coarser one) with that cutoff at 390 eV and a search for lower electronic and magnetic states, and are extrapolated from a smearing of 0.1 eV to none. PBEsol, RPBE and optB86b-vdW gave single points on the coarse mesh, with spin only where r²SCAN has moments and with those structures stretched to each one's own lattice, and take r²SCAN's correction for the mesh.", "definitions": "A solution energy is that of putting one guest atom in the crystal, and is positive where that costs energy. The guest comes from hexagonal close-packed Zn. A removed host atom goes to a reservoir at either of two limits. Each is where the host meets that pure element (hexagonal close-packed Ti; face-centred cubic Al) or, if that comes first, where the other element's vacancies cost nothing. Each method has its own limits, which are named as in r²SCAN. These are outer bounds, which ignore antisites, the host's other compounds and any that the guest would form. A relaxation volume is by how much the defect would swell the crystal at a fixed shape (which the bulk modulus also assumes), from the cell's pressure. The strain energy is roughly what that swelling would take off the solution energy, and hasn't been taken off. A route's highest saddle includes the making of any vacancy, and so is its activation energy in equilibrium, along its easiest direction. Routes and sites that aren't listed aren't compared, and may be lower.", "known_errors": "These solution energies haven't been checked against measurements. In compounds, activation energies were on average 51% off the measured ones, and 9 of 10 were too high. That misses our mark for the values. In tests, a final mesh 1.6 times as dense moved 9 solution energies by 0.03 eV on average (0.9% of their size, and 0.06 eV at most). Cells of twice the size moved 15 solution energies by 0.05 eV on average (1.4% of their size, and 0.19 eV at most). VASP in our DFT code's place moved 9 solution energies by 0.01 eV on average (0.3% of their size, and 0.03 eV at most).", "doubts": ["Some of these results are doubtful; see the notes after them."], "host": {"name": "TiAl₃", "structure": "TiAl₃ type", "space_group": "I4/mmm (139)", "r²SCAN lattice constants, Å": [3.825, 3.825, 8.56], "r²SCAN bulk modulus, GPa": 115, "supercell": "108 sites, at least 11.48 Å from their images", "formation energy, eV per atom": {"r²SCAN": -0.43, "PBEsol": -0.4, "RPBE": -0.39, "optB86b-vdW": -0.4}, "r²SCAN mean Bader charges, e": {"Ti": 0.9, "Al": -0.3}, "r²SCAN chemical potentials, in eV from the pure elements'": {"Ti-rich": {"Ti": 0.0, "Al": -0.58}, "Al-rich": {"Ti": -1.74, "Al": 0.0}}}, "sites": {"on the Ti site": {"solution energy, eV": {"against pure Ti": {"r²SCAN": 2.53, "PBEsol": 2.33, "RPBE": 2.25, "optB86b-vdW": 2.32}, "Ti-rich": {"r²SCAN": 2.53, "PBEsol": 2.33, "RPBE": 2.25, "optB86b-vdW": 2.32}, "Al-rich": {"r²SCAN": 0.8, "PBEsol": 0.72, "RPBE": 0.7, "optB86b-vdW": 0.71}}, "agreement": "r²SCAN, PBEsol, RPBE and optB86b-vdW put its value against pure Ti from 2.25 to 2.53 eV, a spread of 11% of r²SCAN's value.", "in r²SCAN": {"guest's nearest atoms' distances, Å": {"Al": [2.71, 2.71, 2.72, 2.72, 2.9, 2.91, 2.91, 2.91, 2.91, 2.91, 2.92, 2.92]}, "guest's Bader charge, e": -0.47, "guest's Bader volume, Å³": 17.3, "guest's moment, μB": 0.0, "relaxation volume, Å³": 1.1, "those distances in the perfect crystal, Å": {"Al": [2.71, 2.71, 2.71, 2.71, 2.87, 2.87, 2.87, 2.87, 2.87, 2.87, 2.87, 2.87]}, "guest's distance from the site, Å": 0.01, "largest move of a host atom, Å": 0.05, "strain energy of the fixed cell, eV": 0.0, "atoms around the guest (x y z from it, Å)": "Al -1.92 -1.91 -0.01; Al 1.92 -1.91 -0.01; Al 1.92 1.93 -0.01; Al -1.92 1.93 0.00; Al 0.00 -1.95 2.14; Al -1.96 0.01 2.15; Al 1.97 0.01 2.14; Al 0.00 -1.95 -2.16; Al -1.96 0.01 -2.15; Al 0.00 1.97 2.14; Al 1.97 0.01 -2.15; Al 0.00 1.97 -2.15"}}, "on the Al site": {"solution energy, eV": {"against pure Al": {"r²SCAN": 0.53, "PBEsol": 0.47, "RPBE": 0.5, "optB86b-vdW": 0.49}, "Ti-rich": {"r²SCAN": -0.05, "PBEsol": -0.07, "RPBE": -0.02, "optB86b-vdW": -0.04}, "Al-rich": {"r²SCAN": 0.53, "PBEsol": 0.47, "RPBE": 0.5, "optB86b-vdW": 0.49}}, "agreement": "r²SCAN, PBEsol, RPBE and optB86b-vdW put its value against pure Al from 0.47 to 0.53 eV, a spread of 11% of r²SCAN's value.", "in r²SCAN": {"guest's nearest atoms' distances, Å": {"Al": [2.67, 2.68, 2.68, 2.68, 2.83, 2.84, 2.84, 2.84], "Ti": [2.89, 2.89, 2.89, 2.89]}, "guest's Bader charge, e": -0.95, "guest's Bader volume, Å³": 18.3, "guest's moment, μB": 0.0, "relaxation volume, Å³": -1.1, "those distances in the perfect crystal, Å": {"Al": [2.71, 2.71, 2.71, 2.71, 2.87, 2.87, 2.87, 2.87], "Ti": [2.87, 2.87, 2.87, 2.87]}, "guest's distance from the site, Å": 0.0, "largest move of a host atom, Å": 0.04, "strain energy of the fixed cell, eV": 0.0, "atoms around the guest (x y z from it, Å)": "Al -1.89 1.89 0.00; Al 1.89 1.89 0.00; Al -1.89 -1.89 0.00; Al 1.89 -1.89 0.00; Al 1.90 0.00 -2.11; Al 0.00 -1.90 2.11; Al -1.89 0.00 -2.11; Al 0.00 1.89 2.11; Ti 0.00 1.93 -2.15; Ti 0.00 -1.93 -2.15; Ti -1.93 0.00 2.15; Ti 1.93 0.00 2.15", "each Wyckoff site's energy over the lowest, with the quicker settings, eV": [["2b", 0.05], ["4d", 0.0]]}}}, "compared": {"Ti-rich": {"lowest of these sites": {"r²SCAN": "Al site", "PBEsol": "Al site", "RPBE": "Al site", "optB86b-vdW": "Al site"}, "each route's highest saddle over the guest on its lowest site, eV": {"by Al vacancies": {"r²SCAN": 2.94, "PBEsol": 2.84, "RPBE": 2.57, "optB86b-vdW": 2.65}}}, "Al-rich": {"lowest of these sites": {"r²SCAN": "Al site", "PBEsol": "Al site", "RPBE": "Al site", "optB86b-vdW": "Al site"}, "each route's highest saddle over the guest on its lowest site, eV": {"by Al vacancies": {"r²SCAN": 3.51, "PBEsol": 3.38, "RPBE": 3.08, "optB86b-vdW": 3.18}}}}, "notes_on_the_results": {"doubts": ["The route by Al vacancies has doubts, which its own record lists."]}, "run_times": ["r²SCAN relaxation of the perfect supercell, in our DFT code (108 atoms): 36 s on 16 vCPUs (AMD EPYC).", "r²SCAN single points at the full cutoff, on the fine mesh with a search for lower electronic states, and on the coarse mesh, in our DFT code, 3 runs (108 atoms): 360 to 619 s each on 16 vCPUs (AMD EPYC).", "single points in PBEsol, RPBE, optB86b-vdW, in our DFT code, 3 runs (108 atoms): 58 to 87 s each on 8 vCPUs (AMD EPYC).", "relaxations of a reference crystal or molecule in each functional, in our DFT code, 8 runs (2 to 4 atoms): 5 to 43 s each on 8 vCPUs (AMD EPYC).", "a search for single sites' forms with the learned potential PET-MAD-S 1.6, which only proposes structures, 2 runs (108 atoms): 119 to 217 s each on 4 vCPUs (AMD EPYC).", "r²SCAN relaxations of one site, in our DFT code, 2 runs (108 atoms): 87 to 96 s each on 8 vCPUs (AMD EPYC, Intel Xeon)."]}